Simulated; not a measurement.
{"formula": "LaNbSi", "space_group": "I4/mmm", "property": "a calculation that gave no result", "of": {"calculation": "the spins' linear response", "settings": {"transition": "Néel", "functional": "r2SCAN"}}, "method": {"name": "the spins' linear response, for the crystal as relaxed in r²SCAN", "program": "dft"}, "caution": "The crystal's structure or ground state is in some doubt; see the notes after the results.", "structure": {"cell": {"a": 4.054, "c": 16.979}, "sites": [["La", "4e", 0, 0, 0.1745], ["Nb", "4c", 0, 0.5, 0], ["Si", "4e", 0, 0, 0.3912]], "relaxed_in": "r²SCAN", "starting_structure": "a calculated one from the Alexandria database"}, "ground_state": {"method": "r²SCAN", "program": "dft", "energy_above_hull_meV_per_atom": 67, "magnetic_order": "antiferromagnetic"}, "notes_on_the_results": {"notes": ["The calculation in r²SCAN gave no ordering temperature. The response couldn't be completed, as happens where a moment dies on the finer mesh or the state is unstable, so there are no values.", "The remaining notes are on the crystal's structure and ground state.", "Another structure of this formula, one from Alexandria in space group P4/nmm, lies 42 meV per atom below the crystal.", "Only some starts reach its moments, and DFT often gives such a metal moments that the real one lacks, so this one's may not be real.", "In its magnetic order, a distortion strains the crystal by up to 0.5%, which is averaged out in the structure that is given."]}, "run_times": {"this_calculation": ["r²SCAN single point (12 atoms, 60 k-points, spin-polarised, light settings): 26 s on 4 vCPUs (Intel Xeon).", "r²SCAN single point with exchange couplings, stopped by an error (12 atoms, 288 k-points, spin-polarised): 97 s on 16 vCPUs (Intel Xeon).", "Together these used 28 vCPU-minutes."]}}